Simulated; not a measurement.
{"formula": "C5H2AgN5", "space_group": "Pna2_1", "property": "spin–orbit splittings at the band edges", "method": {"name": "r²SCAN with spin–orbit coupling", "program": "dft", "known_error": "In our tests on 11 semiconductors with no atom heavier than tellurium, r²SCAN's split-off energies were typically 5% under the measured ones (in Carrier and Wei, arXiv:cond-mat/0403409), while its gaps are usually too narrow, and its spin splittings have had only one test against measurement (Sakano et al., arXiv:1205.3005)."}, "notes": ["The bands, and so the gap, were made self-consistent with spin–orbit coupling, with no atom moved.", "Coordinates of k are in the reciprocal axes of the conventional cell.", "The remaining notes are on the crystal's structure and ground state.", "The gap in r²SCAN+rVV10 is typically 20 to 30% too narrow, by our tests."], "values": {"r²SCAN_gap_without_the_coupling_eV": 2.39, "r²SCAN_gap_with_the_coupling_eV": 2.39, "valence_top_at": "zone-boundary point k = (0, 0.5, 0.5)", "conduction_bottom_at": "near k = (0.08, 0, 0.46)", "valence_spin_splitting_meV": 0, "conduction_spin_splitting_meV": 1}, "structure": {"cell": {"a": 7.318, "b": 14.762, "c": 5.26}, "sites": [["Ag", "4a", 0.0394, 0.1926, 0], ["C", "4a", 0.1215, 0.4043, 0.1361], ["C", "4a", 0.1453, 0.966, 0.097], ["C", "4a", 0.1934, 0.8772, 0.0333], ["C", "4a", 0.2049, 0.351, 0.3228], ["C", "4a", 0.2171, 0.7319, 0.0305], ["N", "4a", 0.0502, 0.4462, 0.9784], ["N", "4a", 0.109, 0.041, 0.1383], ["N", "4a", 0.1446, 0.801, 0.1664], ["N", "4a", 0.1906, 0.2584, 0.3209], ["N", "4a", 0.21, 0.644, 0.1045], ["H", "4a", 0.1061, 0.624, 0.2192], ["H", "4a", 0.2555, 0.0982, 0.4691]], "relaxed_in": "r²SCAN+rVV10", "starting_structure": "a measured one from the Crystallography Open Database"}, "ground_state": {"method": "r²SCAN+rVV10", "program": "dft", "energy_above_hull_meV_per_atom": 279, "magnetic_order": "none"}, "notes_on_the_results": {"notes": ["Without the coupling, neither edge is a threefold level that lies clear of the other bands, so no split-off energy is given.", "Spins at the valence edge: the band's two branches lie within 1 meV of each other. At the zone-boundary point k = (0, 0.5, 0.5) the level is fourfold, or nearly, so no one linear coefficient describes it.", "Spins at the conduction edge: the band's two branches lie 1.4 meV apart. The edge lies 0.087 Å⁻¹ from the zone-boundary point k = (0, 0, 0.5), where time reversal makes them meet, and 4.0 meV lower than the band there. That is more than the splitting, so the edge has been moved by something else, and no linear coefficient describes it."]}, "run_times": {"this_property": ["r²SCAN single point (52 atoms, 24 k-points): 44 s on 4 vCPUs (AMD EPYC).", "r²SCAN single point (52 atoms, 64 k-points): 16 s on 16 vCPUs (AMD EPYC).", "r²SCAN single point with band energies, 2 runs (52 atoms, 24 k-points): 14 s (bands at 4 k-points) and 29 s (bands at 42 k-points) on 16 vCPUs (AMD EPYC).", "r²SCAN+SOC single point with band energies (52 atoms, 24 k-points, with a search for the band edges over many further k-points): 3.7 min on 16 vCPUs (AMD EPYC).", "Together these used 77 vCPU-minutes."]}}